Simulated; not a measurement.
{"series": "addition to dangling bonds, as the site changes (reaction: GeCl₂(g) → GeCl₂*; crystal: Si; face: (001)-2×1; cover of the other sites: none)", "what_changes": "the site", "about": "These values are gathered from the members' own records, and the series may have further members that aren't given here. A pair of members is compared in the methods that have both. The methods disagree on it if two put it in opposite orders, each by more than any stated margin, and it's otherwise too close to tell if one is within that margin. Signs are counted likewise. A percentage is null where the mean size is within the margin. Agreement between methods doesn't show that they're right.", "quantities": [{"quantity": "the largest rise on the whole way from the reactants to the products, any desorption included, in eV", "methods_and_checks": ["Plane-wave PAW DFT on slabs in the DFT code, with no zero-point terms. A learned potential proposed the structures, r²SCAN+rVV10 converged them, and any other method is a single point on those. This sort of step missed our check against measurements. Against the measured activation energy of acetylene's sticking on Si(001), with zero-point terms added and the lowest of our mechanisms, r²SCAN+rVV10 was 0.50 eV too low (311% of its size). On the same structures the error was 0.48 eV (302%) in HSE06-D3(BJ), 0.41 eV (255%) in rev-vdW-DF2, 0.01 eV (6%) in RPBE. An apparent activation energy of sticking is only a rough measure of the saddle's energy from the gas. RPBE has no dispersion term, so can put a state that dispersion binds, as it does a large adsorbed molecule, far too high. The methods' agreement is therefore also counted without it."], "members": [{"member": "at neighbouring atoms of two dimers in one row (bare Si and bare Si)", "note": "No saddle was found. Its own record lists a doubt.", "r²SCAN+rVV10": 0.0}, {"member": "at the two atoms of one dimer (bare Si and bare Si)", "note": "No saddle was found. Its own record lists a doubt.", "r²SCAN+rVV10": 0.0}]}]}